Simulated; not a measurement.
{"formula": "BaSr2CaCu", "space_group": "P4/mmm", "property": "optical response and colour of a metal", "method": {"name": "r²SCAN", "program": "dft", "known_error": "In our tests on 21 metals, its reflectance near 633 nm missed the measured one by 4 percentage points in the median, but by 19 to 28 in copper, TiN and AuAl₂, and in an earlier test by 38 in VN."}, "notes": ["The spectrum is that of independent particles, without local fields or spin–orbit coupling. The free electrons' damping isn't calculated, but taken as 0.1 eV. The transitions between bands are smeared by 0.1 eV, and their lifetimes, which would smooth peaks and dips, are left out.", "A reflectance is a flat surface's at normal incidence, and the colour is that of its mirror reflection in daylight. They and ε are means over polarisations. The film is free-standing and has that mean ε, and the sunlight is AM1.5G. The sphere is far smaller than the wavelength, and a value for a range is a mean over photon energy. The dip is the lowest clear local minimum from 390 to 750 nm, and its place is only rough.", "r²SCAN puts the filled d bands of Cu too high, so any transitions from them begin too low, in a true metal by some tenths of an eV.", "The lowest plasmon is taken as the first energy at which ε₁ rises through zero with an ε₂ under 2, or under 5 if that zero is sharp. The strongest peak of energy loss can lie far higher."], "values": {"unscreened_plasma_energy_of_free_electrons_eV": 2.59, "least_unscreened_plasma_energy_over_polarisations_eV": 2.49, "polarisation_of_plasmon_and_onset": "along c", "lowest_plasmon_eV": 4.26, "interband_onset_eV": null, "width_of_clear_window_above_plasmon_eV": 0.0, "reflectance_percent": {"450 nm": 46, "550 nm": 69, "633 nm": 60, "650 nm": 60}, "permittivity_at_633_nm": {"ε1": -6.7, "ε2": 9.5}, "dip_in_reflectance": {"wavelength_nm": 430, "reflectance_percent": 43}, "interband_ε2": {"0.5 eV": 52, "0.75 eV": 44, "1 eV": 24, "1.25 eV": 15, "1.5 eV": 13, "2 eV": 9.3, "3 eV": 4.4, "5 eV": 1.9}, "plasmonic_quality_−ε1/ε2_at_633_nm": 0.71, "colour_CIELAB": {"L*": 84, "a*": -9, "b*": 17, "C*": 19}, "sunlight_absorbed_by_an_opaque_piece_percent": 38, "daylight_through_a_10_nm_film_percent": 52, "width_of_hyperbolic_range_eV": 0.0, "absorption_of_a_small_sphere_in_water_um2_per_um3": {"400 to 700 nm": 50, "700 to 1350 nm": 8.7}, "mean_interband_ε2_from_800_to_2500_nm": 28}, "structure": {"cell": {"a": 6.182, "c": 5.894}, "sites": [["Ba", "1a", 0, 0, 0], ["Sr", "2e", 0, 0.5, 0.5], ["Ca", "1c", 0.5, 0.5, 0], ["Cu", "1d", 0.5, 0.5, 0.5]], "relaxed_in": "r²SCAN", "starting_structure": "a calculated one from the Alexandria database"}, "ground_state": {"method": "r²SCAN", "program": "dft", "energy_above_hull_meV_per_atom": 67, "magnetic_order": "none"}, "notes_on_the_results": {"notes": ["The free electrons' plasma energy is 2.59 eV (2.5 across c and 2.8 along c). The plasmon is given for light polarised along c, where the crystal conducts best. With the transitions between bands, the lowest plasmon lies at 4.26 eV, where that polarisation's ε₁ rises through zero and ε₂, with the free electrons' part, is 1.6. By axis, the lowest plasmons are: 4.15 eV across c and 4.26 eV along c.", "Up to 8 eV, the mean ε₂ of the transitions between bands has local peaks of 2.6 at 4.5 eV and 1.2 at 7.4 eV. For light polarised along c, the ε₂ of the transitions between bands is already over 1 at 0.3 eV, the lowest energy that is looked at, so no onset is given. It is over 1 at the plasmon, so no clear window, in which it would stay under 1, opens there.", "Between 0.5 and 5 eV, a small sphere of it in water absorbs with its most prominent peak at 3.53 eV, where its cross-section for each volume is 144 μm² per μm³ and ε is −2.7 + 2.2i for the polarisation that absorbs most. The sphere's plasmon needs ε₁ near −3.5 and a small ε₂.", "From 7.72 eV to 8 eV, the highest that is looked at, ε₁ is negative for one polarisation and positive for another, and that is the widest of several such stretches. But to count as hyperbolic it has to be larger in size than ε₂ in both, and no such range is 0.05 eV wide. Within that stretch it comes nearest at 7.84 eV, where ε is 0.06 + 0.87i across c and −0.08 + 0.65i along c."]}, "run_times": {"this_property": ["r²SCAN single point with independent-particle optics (5 atoms, 250 k-points, 109 bands, k·p interpolation between the k-points): 52 s on 4 vCPUs (AMD EPYC)."]}}